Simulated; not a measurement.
{"formula": "Cs3NaU3S8", "space_group": "R-3m", "property": "Bader charges", "method": {"name": "r²SCAN+rVV10, with Bader's analysis of the density", "program": "our DFT code", "known_error": "In our tests on over 100 crystals, our DFT code's and VASP's mean charges of an element differed by 0.01 e in the median, and by about 0.3 e at most, in perchlorates, where our DFT code's match a calculation with all the electrons."}, "notes": ["A Bader charge is not an oxidation state: in a salt it's usually smaller, and in an alloy it also counts how the atoms share the space.", "Our own script averages the atoms' charges, and gives any maximum of the density on a bond between two like atoms of a non-metal or metalloid to those atoms.", "The values leave out spin–orbit coupling.", "The remaining notes are on the crystal's structure and ground state.", "A partly filled 5f shell has several states in r²SCAN, and a calculation can end in one that is up to 0.1 eV per atom above the lowest, with another gap and another ranking of the magnetic orders.", "The ground state's moments on uranium are the spins alone, without the orbital moments that spin–orbit coupling brings. The real moments on uranium, and their order, may be quite different, or they may vanish.", "r²SCAN puts the filled 5f levels of uranium too high and the empty ones too low, so the real gap may be much wider than r²SCAN's.", "With spin–orbit coupling a gap in r²SCAN+rVV10 is usually too narrow, so it needn't be nearer the real one than the gap without.", "r²SCAN+rVV10 can choose the wrong magnetic order, or give one to a crystal that really has none."], "caution": "The crystal's structure or ground state is in some doubt; see the notes after the results.", "values": {"mean_charges_e": {"Cs": 0.81, "Na": 0.86, "U": 2.11, "S": -1.2}, "mean_basin_volumes_Å3": {"Cs": 37.4, "Na": 9.2, "U": 19.9, "S": 33.2}}, "structure": {"cell": {"a": 8.157, "c": 23.989}, "sites": [["Cs", "9d", 0.5, 0, 0.5], ["Na", "3a", 0, 0, 0], ["U", "9e", 0.5, 0, 0], ["S", "6c", 0, 0, 0.2722], ["S", "18h", 0.1554, 0.8446, 0.6068]], "relaxed_in": "r²SCAN+rVV10", "starting_structure": "a calculated one from the Alexandria database"}, "ground_state": {"method": "r²SCAN+rVV10", "program": "our DFT code", "energy_above_hull_meV_per_atom": 19, "magnetic_order": "ferromagnetic", "kind_of_order_is_decided_in_this_method": false}, "notes_on_the_results": {"notes": ["The basins leave out 3% of the cell, where the density is under 0.001 electrons per bohr³.", "The remaining notes are on the crystal's structure and ground state.", "The magnetic order is undecided, since the lowest states are too close to rank with confidence."]}, "run_times": {"this_property": ["Our DFT code, r²SCAN+rVV10 single point with Bader charges (15 atoms, 98 k-points, spin-polarised): 97 s on 16 vCPUs (Intel Xeon)."]}}